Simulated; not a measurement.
{"formula": "Ba2FeO4", "space_group": "P2_1/c", "property": "a calculation that gave no result", "of": {"calculation": "magnetocrystalline anisotropy", "settings": {"functional": "r2SCAN", "self-consistent": false}}, "method": {"name": "magnetocrystalline anisotropy, for the crystal as relaxed in r²SCAN+U (U = 2.5 eV on Fe)", "program": "dft"}, "notes": ["The remaining notes are on the crystal's structure and ground state.", "A real form can lie above another if it is made at high pressure or temperature. DFT can also misrank two forms, as r²SCAN puts rutile above anatase, and hcp Co above bcc.", "In our tests on oxides, the gap in r²SCAN with a U missed measured ones by 0.5 eV on average, and was about as often too wide as too narrow.", "r²SCAN+U can choose the wrong magnetic order, or give one to a crystal that really has none."], "structure": {"cell": {"a": 6.136, "b": 7.672, "c": 11.484, "beta": 118.31}, "sites": [["Ba", "4e", 0.0251, 0.0065, 0.3032], ["Ba", "4e", 0.3213, 0.6536, 0.5782], ["Fe", "4e", 0.3414, 0.2218, 0.5836], ["O", "4e", 0.1294, 0.1871, 0.1324], ["O", "4e", 0.2429, 0.1639, 0.929], ["O", "4e", 0.3114, 0.5056, 0.1016], ["O", "4e", 0.3326, 0.7433, 0.3387]], "relaxed_in": "r²SCAN+U (U = 2.5 eV on Fe)", "starting_structure": "a measured one from the Crystallography Open Database"}, "ground_state": {"method": "r²SCAN+U", "program": "dft", "energy_above_hull_meV_per_atom": 34, "magnetic_order": "antiferromagnetic"}, "notes_on_the_results": {"notes": ["The anisotropy is not settled, since the spins' response to spin–orbit coupling comes out unstable. An unstable response may be the method's fault, or the calculated collinear order may be no minimum.", "The remaining notes are on the crystal's structure and ground state.", "The crystal lies 34 meV per atom above another structure of this formula, one from our own calculations in space group Cmce."]}, "run_times": {"this_calculation": ["r²SCAN single point with force-theorem magnetic anisotropy, stopped by an error, 3 runs (56 atoms, 12 k-points, spin-polarised): 2.5 to 7.6 min each on 16 vCPUs (AMD EPYC), summing to 14 min."]}}